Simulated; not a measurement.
{"formula": "Ba3VO6", "space_group": "Cmc2_1", "property": "infrared spectrum", "method": {"name": "r²SCAN, from the harmonic vibrations at Γ and the Born charges, with those charges from Berry phases, and with the electronic permittivity in PBEsol+U (U = 2.4 eV on V)", "program": "dft", "known_error": "In our tests of r²SCAN on 200 measured infrared and Raman lines of 41 crystals, half of the frequencies were within 1.6% and nine in ten within 7%, soft ones worst, but no intensity was compared with a measurement; none of those tests was on a magnet."}, "notes": ["By symmetry, the optical modes are 13A2, seen in Raman spectra alone; and 16A1 + 12B1 + 16B2, seen in both Raman and infrared spectra.", "Only a few kinds of bond are examined in naming a mode's motion, so it may also stretch others.", "The magnetic order has less symmetry than the atoms, and the modes are averaged over its domains, so any splitting that it causes is left out.", "The lines are at their harmonic, transverse frequencies. Stability away from Γ wasn't calculated. Intensities are areas, averaged over directions and for a mole of the formula as it's written. A relative one has the largest as 100, and is null where symmetry forbids the line. Brackets give the direction of the field that is absorbed. Only the main shares of the kinetic energy are given.", "The remaining notes are on the crystal's structure and ground state.", "Where the moments lie on non-metals, the gap in r²SCAN can be far narrower than a hybrid functional's.", "r²SCAN can choose the wrong magnetic order, or give one to a crystal that really has none."], "caution": "Some of these results are doubtful; see the notes after them.", "values": {"infrared_active_lines": 44, "strongest_line_cm-1": null}, "structure": {"cell": {"a": 10.477, "b": 13.16, "c": 5.738}, "sites": [["Ba", "4a", 0, 0.107, 0], ["Ba", "8b", 0.1944, 0.3898, 0.0291], ["V", "4a", 0, 0.3044, 0.5707], ["O", "4a", 0, 0.295, 0.2711], ["O", "4a", 0, 0.4274, 0.6685], ["O", "8b", 0.1314, 0.2468, 0.6913], ["O", "8b", 0.1617, 0.0075, 0.267]], "relaxed_in": "r²SCAN", "starting_structure": "a calculated one from the Alexandria database"}, "ground_state": {"method": "r²SCAN", "program": "dft", "energy_above_hull_meV_per_atom": 99, "magnetic_order": "ferromagnetic", "kind_of_order_is_decided_in_this_method": false}, "notes_on_the_results": {"notes": ["HSE06 gave no electronic permittivity. The response to a field didn't converge with the k-points of our usual mesh, and no finer one was run. So PBEsol stood in for HSE06, with a U of 2.4 eV on V. In our tests PBEsol+U's value was 8 to 34% above HSE06's in seven magnets, and 81% in one with a narrow gap, so it doesn't compare well with another crystal's in HSE06. In PBEsol+U the gap is only 0.10 eV, just under our limit of 0.1 eV, below which the response to a field may not be converged. So the spectrum's numbers are only as calculated, and none but the number of lines counts as a value.", "The second strongest line, at 781 cm⁻¹, is 81% as strong as the strongest, so a small error could make them change places.", "The Born charges, as means over directions and each element's atoms, are 2.68 for Ba, 3.25 for V and −1.88 for O. A line's dipole needn't follow from the mean Born charges, since their principal values run from −3.65 to −1.08 for O.", "The remaining notes are on the crystal's structure and ground state.", "The magnetic order is undecided, since the lowest states are too close to rank with confidence.", "A distortion to a lower symmetry strains the crystal by up to 0.4% and shifts atoms by up to 0.10 Å, which is averaged out in the structure that is given."]}, "run_times": {"this_property": ["r²SCAN finite-difference Γ-point phonons with their ground state (20 atoms, 120 k-points, spin-polarised): 2.7 h on 16 vCPUs (Intel Xeon).", "r²SCAN single point with Berry-phase polarisation, 121 runs (20 atoms, 175 k-points, spin-polarised): 41 to 77 s each on 16 vCPUs (AMD EPYC), summing to 2.1 h.", "HSE06 single point (20 atoms, 24 k-points, spin-polarised): 82 s on 16 vCPUs (AMD EPYC).", "HSE06 DFPT permittivity and Born charges with their ground state (20 atoms, 24 k-points, spin-polarised): 61 min on 32 vCPUs (AMD EPYC).", "PBEsol+U single point (40 atoms, 12 k-points, spin-polarised): 17 s on 16 vCPUs (AMD EPYC).", "PBEsol+U single point, 3 runs (spin-polarised): from 42 s (40 atoms, 64 k-points) to 2.1 min (40 atoms, 150 k-points) on 16 vCPUs (AMD EPYC), summing to 4.0 min.", "PBEsol+U single point with band energies, 2 runs (20 atoms, 240 k-points, spin-polarised): 74 s (bands at 38 k-points) and 2.4 min (bands at 192 k-points) on 16 vCPUs (AMD EPYC).", "PBEsol+U DFPT permittivity and Born charges with their ground state (20 atoms, 120 k-points, 325-point k-mesh for the density and further k-points of its own for the field's response, spin-polarised): 12 min on 32 vCPUs (AMD EPYC).", "Together these used 119 vCPU-hours."]}}